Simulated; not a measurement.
{"formula": "LuTeAt", "space_group": "Pmmn", "property": "effective masses", "method": {"name": "r²SCAN+rVV10 without spin–orbit coupling or phonons, as the bare bands' conductivity masses, averaged over each edge's carriers at 300 K", "program": "The DFT code and BoltzTraP2 26.3.1", "known_error": "Without spin–orbit coupling, masses in compounds of Tl, Pb, Bi, Po or At can be far off, and in our tests on two lead chalcogenides were about four times the measured ones or more."}, "notes": ["The layers lie in the ab plane.", "A carrier's mass is the harmonic mean over directions.", "The distance to the next band is the least at one k-point, among the states within 0.1 eV of the edge.", "Spin–orbit coupling on its heavy atoms can change the masses markedly.", "Coordinates of k are in the reciprocal axes of the conventional cell.", "The remaining notes are on the crystal's structure and ground state.", "Nearly all the compounds of At from which the hull is built are copies of like elements' compounds, so a missing competing phase is likelier than usual.", "Spin–orbit coupling, left out unless a result names it, is strong in At. In our r²SCAN tests it raised four astatides' formation energies by 0.2 eV per At atom, lowered KAtF₄'s by as much, and narrowed the astatides' gaps by up to 0.9 eV.", "The gap in r²SCAN+rVV10 is typically 20 to 30% too narrow, by our tests.", "With spin–orbit coupling a gap in r²SCAN+rVV10 is usually too narrow, so it needn't be nearer the real one than the gap without."], "structure": {"origin_choice": 2, "cell": {"a": 4.268, "b": 5.993, "c": 8.808}, "sites": [["Lu", "2a", 0.25, 0.25, 0.1267], ["Te", "2b", 0.25, 0.75, 0.1146], ["At", "2b", 0.25, 0.75, 0.6229]], "relaxed_in": "r²SCAN+rVV10", "starting_structure": "a guess, made by putting other elements into a structure that a learned potential had relaxed, and scaling its cell"}, "values": {"electron_mass_mₑ": 0.63, "electron_masses_by_direction_mₑ": {"along a": 0.46, "along b": 0.58, "along c": 1.1}, "electron_mass_within_layers_mₑ": 0.51, "electron_density_of_states_mass_mₑ": 1.4, "effective_density_of_conduction_states_at_300_K_per_cm3": 4.4e+19, "conduction_bottom_at": "zone-boundary point k = (0.5, 0, 0)", "distance_to_the_next_conduction_band_eV": 0.0, "hole_mass_mₑ": 0.43, "hole_masses_by_direction_mₑ": {"along a": 0.21, "along b": 0.53, "along c": 3.5}, "hole_mass_within_layers_mₑ": 0.3, "hole_density_of_states_mass_mₑ": 0.64, "effective_density_of_valence_states_at_300_K_per_cm3": 1.3e+19, "valence_top_at": "Γ", "distance_to_the_next_valence_band_eV": 0.09}, "ground_state": {"method": "r²SCAN+rVV10", "program": "dft", "energy_above_hull_meV_per_atom": 2, "magnetic_order": "none"}, "notes_on_the_results": {"notes": ["The conduction band comes within 0.02 eV of its bottom at Γ too.", "Two bands meet at the conduction bottom, to within 5 meV."]}, "run_times": {"this_property": ["r²SCAN+rVV10 single point with band energies, 2 runs (6 atoms, 54 k-points): 19 s (bands at 1 k-point) and 35 s (bands at 54 k-points) on 4 vCPUs (Intel Xeon).", "r²SCAN+rVV10 single point with band energies, 5 runs (6 atoms, 54 k-points): from 9 s (bands at 246 k-points) to 40 s (bands at 320 k-points) on 16 vCPUs, summing to 2.4 min.", "BoltzTraP2, band interpolation and Boltzmann transport (6 atoms, 5 bands, 685 irreducible k-points): 20 s on 4 vCPUs (AMD EPYC).", "Together these used 43 vCPU-minutes."]}}